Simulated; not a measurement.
{"formula": "Ca2CrHfO6", "space_group": "P2_1/c", "property": "Bader charges", "method": {"name": "r²SCAN+U (U = 1 eV on Cr), with Bader's analysis of the density", "program": "our DFT code", "known_error": "In our tests on over 100 crystals, our DFT code's and VASP's mean charges of an element differed by 0.01 e in the median, and by about 0.3 e at most, in perchlorates, where our DFT code's match a calculation with all the electrons."}, "notes": ["A Bader charge is not an oxidation state: in a salt it's usually smaller, and in an alloy it also counts how the atoms share the space.", "Our own script averages the atoms' charges, and gives any maximum of the density on a bond between two like atoms of a non-metal or metalloid to those atoms.", "The values leave out spin–orbit coupling.", "The remaining notes are on the crystal's structure and ground state.", "r²SCAN+U can choose the wrong magnetic order, or give one to a crystal that really has none."], "values": {"mean_charges_e": {"Ca": 1.6, "Cr": 2.12, "Hf": 2.64, "O": -1.33}, "mean_basin_volumes_Å3": {"Ca": 11.4, "Cr": 6.7, "Hf": 9.7, "O": 12.8}}, "structure": {"cell": {"a": 5.425, "b": 5.566, "c": 9.377, "beta": 125}, "sites": [["Ca", "4e", 0.237, 0.0467, 0.7489], ["Cr", "2a", 0, 0, 0], ["Hf", "2d", 0.5, 0, 0.5], ["O", "4e", 0.1528, 0.2133, 0.4521], ["O", "4e", 0.2375, 0.6982, 0.4563], ["O", "4e", 0.3243, 0.0249, 0.2382]], "relaxed_in": "r²SCAN+U (U = 1 eV on Cr)", "starting_structure": "a calculated one from the Alexandria database"}, "ground_state": {"method": "r²SCAN+U", "program": "our DFT code", "energy_above_hull_meV_per_atom": 42, "magnetic_order": "ferromagnetic"}, "notes_on_the_results": {"notes": ["The remaining notes are on the crystal's structure and ground state.", "In our tests on oxides of tetravalent or pentavalent Cr, so narrow a gap in r²SCAN with a U was typically a quarter of HSE06's. So it may be several times too narrow, though the only one that we could set against measurement was too wide."]}, "run_times": {"this_property": ["Our DFT code, r²SCAN+U single point with Bader charges (20 atoms, 192 k-points, spin-polarised): 72 s on 16 vCPUs (AMD EPYC)."]}}